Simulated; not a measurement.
{"formula": "TaRh2Zn", "space_group": "Fm-3m", "property": "optical response and colour of a metal", "method": {"name": "r²SCAN", "program": "dft", "known_error": "In our tests on 21 metals, its reflectance near 633 nm missed the measured one by 4 percentage points in the median, but by 19 to 28 in copper, TiN and AuAl₂, and in an earlier test by 38 in VN."}, "notes": ["The spectrum is that of independent particles, without local fields or spin–orbit coupling. The free electrons' damping isn't calculated, but taken as 0.1 eV. The transitions between bands are smeared by 0.1 eV, and their lifetimes, which would smooth peaks and dips, are left out.", "A reflectance is a flat surface's at normal incidence, and the colour is that of its mirror reflection in daylight. They and ε are means over polarisations. The film is free-standing and has that mean ε, and the sunlight is AM1.5G. The sphere is far smaller than the wavelength, and a value for a range is a mean over photon energy. The dip is the lowest clear local minimum from 390 to 750 nm, and its place is only rough.", "The lowest plasmon is taken as the first energy at which ε₁ rises through zero with an ε₂ under 2, or under 5 if that zero is sharp. The strongest peak of energy loss can lie far higher. Over 8 eV ε₁ often grazes zero, so the plasmon can be many eV wide, and another zero could have counted. Its energy hasn't been tested against measurement."], "caution": "The crystal's structure or ground state is in some doubt; see the notes after the results.", "structure": {"cell": {"a": 6.156}, "sites": [["Ta", "4a", 0, 0, 0], ["Rh", "8c", 0.25, 0.25, 0.25], ["Zn", "4b", 0.5, 0.5, 0.5]], "relaxed_in": "r²SCAN", "starting_structure": "a calculated one from the Open Quantum Materials Database"}, "values": {"unscreened_plasma_energy_of_free_electrons_eV": 3.87, "lowest_plasmon_eV": 15.91, "interband_onset_eV": null, "reflectance_percent": {"450 nm": 50, "550 nm": 39, "633 nm": 45, "650 nm": 45}, "permittivity_at_633_nm": {"ε1": 9.4, "ε2": 17}, "dip_in_reflectance": {"wavelength_nm": 520, "reflectance_percent": 37}, "interband_ε2": {"0.5 eV": 15, "0.75 eV": 34, "1 eV": 36, "1.25 eV": 27, "1.5 eV": 15, "2 eV": 16, "3 eV": 22, "5 eV": 14}, "colour_CIELAB": {"L*": 70, "a*": 10, "b*": -8, "C*": 12}, "sunlight_absorbed_by_an_opaque_piece_percent": 50, "daylight_through_a_10_nm_film_percent": 32, "absorption_of_a_small_sphere_in_water_um2_per_um3": {"400 to 700 nm": 7.9, "700 to 1350 nm": 5.8}, "mean_interband_ε2_from_800_to_2500_nm": 28}, "ground_state": {"method": "r²SCAN", "program": "dft", "energy_above_hull_meV_per_atom": 50, "magnetic_order": "none"}, "notes_on_the_results": {"notes": ["The mean ε₁ first rises through zero at 0.53 eV, but with an ε₂ of 27 that is too damped to count as a plasmon. The lowest zero that is sharp, or has little loss, is the plasmon at 15.91 eV.", "Up to 8 eV, the mean ε₂ of the transitions between bands has local peaks of 36 at 0.9 eV and 32 at 3.5 eV. It is already over 1 at 0.3 eV, the lowest energy that is looked at, so no onset is given. A clear window, in which it stays under 1 just above the plasmon, is looked for only where the plasmon lies under 5 eV.", "Between 0.5 and 5 eV, a small sphere of it in water absorbs with its most prominent peak at 2.24 eV, where its cross-section for each volume is 11 μm² per μm³ and ε is 7.6 + 12i. By 5 eV that cross-section has risen further, to 38. The sphere's plasmon needs ε₁ near −3.5 and a small ε₂.", "The remaining notes are on the crystal's structure and ground state.", "The crystal lies 50 meV per atom above another structure of this formula, one from OQMD in space group I4/mmm."]}, "run_times": {"this_property": ["r²SCAN single point with independent-particle optics (4 atoms, 1,024 k-points, 65 bands, k·p interpolation between the k-points): 25 s on 4 vCPUs (AMD EPYC)."]}}